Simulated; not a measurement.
{"formula": "PbS2", "space_group": "I4/mcm", "property": "effective masses", "method": {"name": "r²SCAN without spin–orbit coupling or phonons, as the bare bands' conductivity masses, averaged over each edge's carriers at 300 K", "program": "The DFT code and BoltzTraP2 26.3.1", "known_error": "Without spin–orbit coupling, masses in compounds of Tl, Pb, Bi, Po or At can be far off, and in our tests on two lead chalcogenides were about four times the measured ones or more."}, "notes": ["A carrier's mass is the harmonic mean over directions.", "The distance to the next band is the least at one k-point, among the states within 0.1 eV of the edge.", "Spin–orbit coupling on its heavy atoms can change the masses markedly.", "Coordinates of k are in the reciprocal axes of the conventional cell.", "The remaining notes are on the crystal's structure and ground state.", "Without spin–orbit coupling, the gap in r²SCAN of a compound of Pb, Bi or Po can be far wider than the real one, as it is in PbTe and Bi₂Te₃.", "With spin–orbit coupling a gap in r²SCAN is usually too narrow, so it needn't be nearer the real one than the gap without."], "structure": {"cell": {"a": 6.153, "c": 7.552}, "sites": [["Pb", "4a", 0, 0, 0.25], ["S", "8h", 0.1194, 0.6194, 0]], "relaxed_in": "r²SCAN", "starting_structure": "a calculated one from the Materials Project"}, "values": {"electron_mass_mₑ": 0.2, "electron_masses_by_direction_mₑ": {"in the ab plane": 0.19, "along c": 0.21}, "electron_density_of_states_mass_mₑ": 0.48, "effective_density_of_conduction_states_at_300_K_per_cm3": 8.3e+18, "conduction_bottom_at": "near k = (0.76, 0.24, 0)", "distance_to_the_next_conduction_band_eV": 1.44, "hole_mass_mₑ": 0.21, "hole_masses_by_direction_mₑ": {"in the ab plane": 0.25, "along c": 0.16}, "hole_density_of_states_mass_mₑ": 0.21, "effective_density_of_valence_states_at_300_K_per_cm3": 2.4e+18, "valence_top_at": "zone-boundary point k = (0, 0, 1)", "distance_to_the_next_valence_band_eV": 0.33}, "ground_state": {"method": "r²SCAN", "program": "dft", "energy_above_hull_meV_per_atom": 45, "magnetic_order": "none"}, "run_times": {"this_property": ["r²SCAN single point with band energies, 4 runs (6 atoms, 144 k-points): from 5 s (bands at 40 k-points) to 13 s (bands at 196 k-points) on 4 vCPUs (AMD EPYC), summing to 42 s.", "r²SCAN single point with band energies, 2 runs (6 atoms, 144 k-points, bands at 320 k-points): 6 to 7 s each on 16 vCPUs (AMD EPYC).", "BoltzTraP2, band interpolation and Boltzmann transport (6 atoms, 3 bands, 537 irreducible k-points): 12 s on 4 vCPUs (AMD EPYC).", "Together these used 7.1 vCPU-minutes."]}}